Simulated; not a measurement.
{"material": "amorphous SiO₂/largely crystalline HfO₂ with an oxide layer of 50% Cs and 50% Nb", "family": "dipole layers between amorphous silica and largely crystalline hafnia", "design": {"dopant": "Cs", "codopant": "Nb", "share": 50}, "added_cations_1e14_per_cm2": {"Cs": 3.63, "Nb": 3.63}, "method": "Learned potentials made this structure. NEP89 quenched the two films, and PET-MAD relaxed them, and then, with every mass set to 25 u, melted the middle of the stack at 5000 K, held it at 3200 K for 4.5 ps, cooled it to 1400 K in 9 ps and then to 100 K, and relaxed it. r²SCAN at 500 eV (PAW, Γ point, dipole correction) then relaxed it for up to 12 steps, towards 0.12 eV/Å. Atoms tagged 0 stayed where the potentials put them, and those tagged 2 moved as one body. The undoped stacks' and crystalline oxides' values were calculated beforehand in the DFT code, with the same PAW files. A threshold shift is the vacuum step of a blank, which is the same stack with a layer of HfO₂, less this stack's.", "check_against_measurements": "This method missed its check: for six elements, differences between mean shifts were 0.32 V off, where 0.25 was allowed and predicting no change gives 0.44. That supports a large change's direction, and not its size. The other quantities are unchecked. No measured shift was compared for Cs. No measured shift was compared for Nb.", "limits": "There is no silicon channel, gate metal or fixed charge, and the layer was put at the interface by hand. The potentials have no explicit long-range electrostatics. PET-MAD's energies favour large dipoles more than r²SCAN's do, so it probably exaggerates differences between layers. The slab's free faces can set its gap. The melt's height is fixed by an assumed volume for each oxide, which the added thickness mostly repeats.", "note": "This is one small glass. Its step scatters from glass to glass by 0.6 to 1.2 V, depending on the layer, so only the mean of many is a prediction. A state's shares are as the DFT code divides it among the atoms, and another division would give other shares.", "zero_of_the_shifts": "The blank only adds HfO₂ to HfO₂, which should shift nothing, yet its vacuum step lies 0.26 ± 0.05 V from that of the stack with no layer, for an unknown cause. So the zero of these shifts is unsure by about that much, and those from the blank were mostly more negative than the measured ones.", "threshold_shift_of_all_cells_V": {"mean": -1.12, "standard_error": 0.103, "cells": 126, "mean_from_the_stack_with_no_layer": -0.86}, "r2SCAN": {"vacuum_step_hafnia_less_silica_eV": -0.705, "slab_gap_eV": 3.237, "highest_filled_state_shares": {"O": 0.92, "Si": 0.0, "Hf": 0.05, "Nb": 0.0, "Cs": 0.03}, "lowest_empty_state_shares": {"O": 0.34, "Si": 0.01, "Hf": 0.03, "Nb": 0.62, "Cs": 0.01}, "threshold_shift_V": -0.795, "largest_force_left_eV_per_angstrom": 0.03, "dopants": {"Cs": {"effective_coordination_number": 5.13, "oxygen_bond_angstrom": 3.093, "share_of_its_oxygens_on_Si": 0.28, "share_of_its_oxygens_on_Hf": 0.5}, "Nb": {"effective_coordination_number": 4.19, "oxygen_bond_angstrom": 1.894, "share_of_its_oxygens_on_Si": 0.19, "share_of_its_oxygens_on_Hf": 0.44}}, "Si_O_Si_bridges": 46, "oxygens_on_one_Si": 4, "O_O_bonds": 0}, "structure_from_the_learned_potentials": {"cell_angstrom": [10.5, 10.5, 30.0], "elements": "O Si O O O O Si O O O Si O O O Si O O Si O Si O Si O O O Si O Si Si O Si Si O O O O Si O O O O O Si O O O O O Si Si Si Si O O O O O O O O Si O O Si Si Si O O Si O Si O O Hf O Hf Hf Hf Hf O Hf O Hf Hf O O Hf O Hf O Hf O Hf O O Hf O O O Hf O Hf O O O O O O O O O O Hf O O O O O O O O O O O Hf Hf Hf O Hf O O Hf O O O O Hf O Hf O Hf O O O O O Nb Nb Cs O O O O Cs O Cs Nb O O Nb O O Cs O", "tags": "01010000100110100100010101110100001000111101111011010101101111101001001111221122122112121211222211111221222112212122211112221221111212111222212111111111111111111111", "positions_angstrom": [[2.121, 7.28, 5.152], [6.608, 9.316, 9.636], [10.264, 1.556, 7.887], [2.971, 2.893, 15.089], [2.691, 8.242, 7.642], [8.355, 8.876, 6.707], [4.831, 10.38, 6.036], [0.05, 10.174, 5.927], [6.394, 1.006, 12.268], [6.27, 8.581, 8.275], [0.687, 0.964, 6.664], [2.578, 9.144, 10.892], [1.302, 2.406, 9.925], [10.127, 7.461, 5.524], [1.439, 8.064, 11.139], [0.096, 8.623, 7.939], [5.405, 4.219, 6.302], [5.337, 5.622, 10.156], [1.073, 3.748, 7.492], [0.381, 2.865, 8.647], [3.674, 9.359, 5.458], [9.01, 3.751, 10.776], [3.021, 3.514, 5.629], [8.652, 0.039, 11.753], [0.8, 4.905, 5.168], [3.123, 3.301, 13.565], [5.697, 4.333, 11.061], [5.026, 1.124, 13.093], [0.868, 6.426, 5.736], [4.455, 2.632, 12.778], [1.425, 3.586, 5.917], [3.498, 0.993, 8.259], [4.831, 1.484, 5.562], [4.603, 10.494, 7.628], [6.916, 0.422, 9.73], [6.742, 6.724, 6.545], [9.913, 8.779, 6.477], [4.023, 2.496, 7.861], [3.588, 0.734, 9.852], [1.782, 4.671, 11.016], [3.646, 1.549, 17.272], [8.53, 5.237, 11.201], [6.857, 8.356, 6.789], [3.911, 6.177, 10.759], [1.914, 7.001, 12.272], [9.695, 3.785, 9.299], [4.01, 0.051, 12.442], [1.055, 6.288, 7.355], [2.763, 5.688, 11.787], [7.559, 6.426, 11.748], [1.317, 7.613, 8.245], [8.949, 8.979, 11.36], [0.813, 2.128, 5.514], [8.347, 7.764, 12.284], [2.126, 0.716, 7.406], [5.262, 9.197, 10.575], [1.945, 2.607, 12.653], [6.137, 9.443, 5.793], [7.952, 2.537, 10.738], [1.299, 7.209, 9.783], [3.903, 10.03, 10.9], [10.165, 3.296, 11.826], [3.294, 4.883, 13.11], [5.452, 5.758, 6.916], [7.507, 1.051, 11.105], [3.242, 7.932, 6.124], [4.287, 6.706, 6.309], [6.488, 6.732, 10.562], [4.372, 2.923, 6.318], [5.309, 5.519, 8.522], [1.206, 3.203, 11.352], [6.771, 5.963, 13.091], [5.698, 1.955, 19.709], [7.766, 5.992, 19.248], [2.567, 3.425, 22.826], [4.317, 4.839, 23.312], [5.999, 3.57, 20.762], [9.396, 0.608, 20.313], [4.317, 10.086, 23.326], [6.071, 5.951, 23.032], [5.778, 8.301, 20.642], [9.566, 3.422, 22.831], [0.817, 4.837, 23.312], [2.594, 5.939, 20.329], [3.026, 1.155, 20.128], [2.566, 0.699, 23.03], [9.737, 7.986, 20.795], [4.316, 8.713, 24.798], [7.928, 9.274, 17.936], [7.813, 3.464, 24.785], [2.585, 9.192, 20.624], [2.294, 3.868, 19.102], [9.568, 2.171, 24.414], [2.566, 8.673, 22.842], [4.313, 3.467, 24.783], [0.818, 10.085, 23.326], [8.151, 2.347, 20.491], [4.313, 3.939, 17.167], [0.279, 2.216, 20.512], [9.57, 3.949, 20.528], [8.154, 7.244, 17.814], [7.819, 4.837, 23.316], [0.816, 6.271, 24.843], [0.661, 9.959, 21.189], [4.317, 1.028, 24.843], [6.064, 3.427, 22.828], [6.064, 8.674, 22.843], [1.033, 4.679, 21.22], [9.627, 9.184, 19.22], [0.818, 1.027, 24.844], [0.82, 3.466, 24.783], [8.178, 9.535, 16.124], [2.567, 7.418, 24.422], [3.175, 9.395, 18.776], [7.822, 6.271, 24.846], [9.567, 0.694, 23.035], [6.069, 0.7, 23.032], [9.658, 6.065, 20.075], [8.8, 4.067, 18.663], [8.606, 0.808, 18.435], [4.462, 9.862, 21.21], [9.568, 5.949, 23.028], [9.565, 8.671, 22.841], [4.317, 6.272, 24.842], [4.486, 0.457, 18.784], [7.816, 10.085, 23.328], [6.067, 2.175, 24.413], [5.784, 6.721, 19.301], [2.179, 2.773, 20.726], [0.755, 2.25, 17.06], [6.902, 3.091, 16.551], [2.568, 2.176, 24.412], [6.08, 9.46, 18.994], [2.566, 5.951, 23.027], [4.18, 4.477, 21.1], [5.358, 6.515, 16.472], [7.379, 2.382, 18.383], [7.817, 1.026, 24.848], [9.568, 7.417, 24.422], [0.817, 8.712, 24.798], [6.069, 7.42, 24.424], [3.872, 7.41, 20.875], [7.812, 8.711, 24.799], [8.056, 10.054, 21.264], [8.108, 8.734, 10.004], [5.221, 1.04, 14.672], [4.848, 5.658, 17.893], [5.127, 2.375, 16.202], [9.472, 1.252, 14.82], [5.356, 3.906, 14.733], [0.047, 8.812, 11.435], [6.019, 1.019, 17.374], [3.16, 6.278, 18.454], [6.011, 8.52, 14.599], [7.687, 4.737, 21.198], [8.928, 5.152, 15.653], [2.094, 3.39, 17.067], [7.712, 7.526, 20.709], [6.299, 4.396, 18.905], [6.098, 4.132, 13.081], [7.601, 3.289, 13.301], [1.362, 4.894, 16.47], [1.238, 8.032, 17.002], [1.307, 7.497, 20.439]]}, "structure_after_r2SCAN": {"cell_angstrom": [10.5, 10.5, 30.0], "elements": "O Si O O O O Si O O O Si O O O Si O O Si O Si O Si O O O Si O Si Si O Si Si O O O O Si O O O O O Si O O O O O Si Si Si Si O O O O O O O O Si O O Si Si Si O O Si O Si O O Hf O Hf Hf Hf Hf O Hf O Hf Hf O O Hf O Hf O Hf O Hf O O Hf O O O Hf O Hf O O O O O O O O O O Hf O O O O O O O O O O O Hf Hf Hf O Hf O O Hf O O O O Hf O Hf O Hf O O O O O Nb Nb Cs O O O O Cs O Cs Nb O O Nb O O Cs O", "tags": "01010000100110100100010101110100001000111101111011010101101111101001001111221122122112121211222211111221222112212122211112221221111212111222212111111111111111111111", "positions_angstrom": [[2.121, 7.28, 5.152], [6.654, 9.354, 9.608], [10.264, 1.556, 7.887], [3.084, 2.872, 15.036], [2.691, 8.242, 7.642], [8.355, 8.876, 6.707], [4.831, 10.38, 6.036], [0.05, 10.174, 5.927], [6.454, 1.054, 12.197], [6.27, 8.581, 8.275], [0.687, 0.964, 6.664], [2.665, 9.113, 10.918], [1.307, 2.4, 9.912], [10.127, 7.461, 5.524], [1.485, 8.074, 11.134], [0.096, 8.623, 7.939], [5.405, 4.219, 6.302], [5.377, 5.666, 10.15], [1.073, 3.748, 7.492], [0.381, 2.865, 8.647], [3.674, 9.359, 5.458], [9.059, 3.808, 10.76], [3.021, 3.514, 5.629], [8.721, 0.1, 11.66], [0.8, 4.905, 5.168], [3.201, 3.318, 13.522], [5.752, 4.37, 11.02], [5.102, 1.176, 13.045], [0.868, 6.426, 5.736], [4.52, 2.67, 12.702], [1.425, 3.586, 5.917], [3.498, 0.993, 8.259], [4.831, 1.484, 5.562], [4.603, 10.494, 7.628], [6.96, 0.463, 9.659], [6.742, 6.724, 6.545], [9.913, 8.779, 6.477], [4.023, 2.496, 7.861], [3.594, 0.733, 9.848], [1.877, 4.673, 10.95], [3.738, 1.613, 17.23], [8.587, 5.305, 11.149], [6.857, 8.356, 6.789], [3.967, 6.236, 10.773], [1.916, 6.988, 12.258], [9.728, 3.827, 9.276], [4.076, 0.087, 12.433], [1.055, 6.288, 7.355], [2.807, 5.703, 11.766], [7.607, 6.485, 11.701], [1.317, 7.613, 8.245], [9.011, 9.036, 11.291], [0.813, 2.128, 5.514], [8.398, 7.828, 12.212], [2.126, 0.716, 7.406], [5.328, 9.246, 10.57], [2.009, 2.632, 12.618], [6.137, 9.443, 5.793], [8.01, 2.586, 10.688], [1.323, 7.223, 9.779], [3.954, 10.047, 10.903], [10.226, 3.377, 11.803], [3.328, 4.907, 13.09], [5.452, 5.758, 6.916], [7.559, 1.1, 11.033], [3.242, 7.932, 6.124], [4.287, 6.706, 6.309], [6.534, 6.783, 10.514], [4.372, 2.923, 6.318], [5.309, 5.519, 8.522], [1.262, 3.23, 11.326], [6.824, 6.02, 13.037], [5.764, 2.006, 19.67], [7.845, 6.049, 19.169], [2.638, 3.486, 22.747], [4.388, 4.9, 23.233], [6.077, 3.637, 20.686], [9.48, 0.669, 20.234], [4.388, 10.148, 23.246], [6.143, 6.012, 22.952], [5.859, 8.351, 20.573], [9.637, 3.483, 22.751], [0.888, 4.898, 23.233], [2.676, 6.012, 20.295], [3.058, 1.182, 20.071], [2.638, 0.76, 22.95], [9.818, 8.049, 20.72], [4.387, 8.774, 24.718], [8.0, 9.32, 17.871], [7.884, 3.525, 24.705], [2.652, 9.266, 20.537], [2.382, 3.883, 19.016], [9.639, 2.232, 24.334], [2.637, 8.734, 22.763], [4.385, 3.528, 24.703], [0.889, 10.146, 23.246], [8.223, 2.416, 20.396], [4.42, 3.991, 17.082], [0.353, 2.282, 20.432], [9.65, 4.021, 20.444], [8.222, 7.286, 17.73], [7.89, 4.898, 23.236], [0.888, 6.332, 24.763], [0.717, 10.019, 21.109], [4.389, 1.089, 24.763], [6.135, 3.488, 22.749], [6.136, 8.736, 22.763], [1.114, 4.744, 21.139], [9.707, 9.228, 19.136], [0.889, 1.088, 24.764], [0.891, 3.527, 24.703], [8.248, 9.568, 16.058], [2.639, 7.479, 24.342], [3.24, 9.448, 18.692], [7.894, 6.332, 24.766], [9.638, 0.755, 22.955], [6.14, 0.761, 22.952], [9.74, 6.127, 19.992], [8.88, 4.128, 18.582], [8.682, 0.856, 18.354], [4.548, 9.937, 21.108], [9.64, 6.01, 22.948], [9.636, 8.732, 22.761], [4.388, 6.334, 24.762], [4.572, 0.504, 18.757], [7.887, 10.146, 23.248], [6.139, 2.236, 24.333], [5.857, 6.757, 19.249], [2.254, 2.824, 20.652], [0.833, 2.28, 16.97], [6.991, 3.128, 16.472], [2.639, 2.237, 24.332], [6.146, 9.494, 18.917], [2.637, 6.013, 22.947], [4.249, 4.544, 21.031], [5.373, 6.614, 16.414], [7.451, 2.426, 18.321], [7.889, 1.087, 24.768], [9.64, 7.479, 24.342], [0.889, 8.774, 24.718], [6.14, 7.481, 24.344], [3.951, 7.483, 20.815], [7.884, 8.772, 24.719], [8.133, 10.125, 21.176], [8.168, 8.784, 9.934], [5.329, 1.091, 14.615], [4.916, 5.718, 17.829], [5.211, 2.427, 16.15], [9.48, 1.304, 14.871], [5.415, 3.956, 14.657], [0.108, 8.864, 11.397], [6.097, 1.072, 17.337], [3.236, 6.316, 18.42], [6.065, 8.579, 14.535], [7.765, 4.802, 21.121], [9.114, 5.17, 15.611], [2.196, 3.391, 17.011], [7.793, 7.593, 20.626], [6.379, 4.442, 18.831], [6.191, 4.171, 13.038], [7.706, 3.347, 13.26], [1.524, 4.898, 16.347], [1.268, 7.964, 16.964], [1.384, 7.566, 20.367]]}, "run_times": ["melt and quench of 2 cells with the learned potential PET-MAD, 64 runs (164 atoms): 2,175 to 7,073 s each on 4 vCPUs (AMD EPYC, Intel Xeon).", "r²SCAN relaxation, 127 runs (164 atoms): 113 to 1,420 s each on 16 vCPUs (AMD EPYC, Intel Xeon).", "HSE06 single point, 4 runs (164 atoms): 481 to 994 s each on 16 vCPUs (AMD EPYC, Intel Xeon)."]}